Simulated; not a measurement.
{"formula": "Mg8Pd2Sn", "space_group": "C2/m", "property": "relaxed structure and formation energy", "method": {"name": "r²SCAN", "program": "dft", "known_error": "On alloys and other crystals with few anions or none in our tests, it missed measured formation enthalpies by 0.05 eV per atom and volumes by 1.5% on average. Its competing phases and elements may have used any of our builds. Put on one zero, their energies agreed within 0.13 meV per atom in nine of ten, but about one magnetic run in fifty ended in another state."}, "notes": ["A learned potential took the relaxation's first steps, and DFT finished it. No distortion of lower symmetry was looked for, except any that an order of spins or orbitals brings, so the crystal may be unstable against one.", "The values with spin–orbit coupling rest on a further run, with no atom moved. All the others leave it out.", "The hull is built from a list of measured and predicted phases of these elements, in the same method. Most of those were relaxed by a learned potential and then loosely by DFT, which in a few left the potential's cell as it was.", "In our tests the cohesive energies of 22 transition metals missed by 0.4 eV per atom on average, and a compound carries its elements' errors in proportion.", "The states at the Fermi level are averaged over about 0.1 eV.", "A label such as Mg1 counts that element's sites, in the structure's order.", "The formation energy is relative to hcp Mg, fcc Pd (ferromagnetic in r²SCAN, unlike the real metal; the moments lower that metal by about 10 meV per Pd atom) and grey Sn.", "r²SCAN puts grey tin, the reference for Sn, about 0.1 eV per atom too far below white tin, the metal (against the real difference in Mehl et al., arXiv:2010.07168). So a metal's formation energy can be about 0.1 eV too high for each Sn atom, as our fit to measured intermetallics also finds, with a wide scatter. That changes its energy above the hull only where elemental Sn is a competing phase."], "structure": {"cell": {"a": 8.213, "b": 11.978, "c": 4.889, "beta": 103.17}, "sites": [["Mg", "4g", 0, 0.2514, 0], ["Mg", "4i", 0.3791, 0, 0.1888], ["Mg", "8j", 0.1928, 0.1344, 0.5777], ["Pd", "4h", 0, 0.3218, 0.5], ["Sn", "2a", 0, 0, 0]], "relaxed_in": "r²SCAN", "before_relaxation": {"source": "a calculated one from the Alexandria database", "space_group": "C2/m", "cell": {"a": 8.122, "b": 12.174, "c": 5, "beta": 104.88}, "sites": [["Mg", "4g", 0, 0.2489, 0], ["Mg", "4i", 0.3864, 0, 0.1982], ["Mg", "8j", 0.1953, 0.1312, 0.5831], ["Pd", "4h", 0, 0.3167, 0.5], ["Sn", "2a", 0, 0, 0]]}}, "values": {"formation_energy_eV_per_atom": -0.297, "energy_above_hull_meV_per_atom": 78, "cohesive_energy_eV_per_atom": 2.58, "band_gap_eV": 0.0, "states_at_fermi_level_per_eV_per_atom": 0.32, "unenhanced_sommerfeld_coefficient_mJ_per_K2_per_mol_of_atoms": 0.75, "density_g_per_cm3": 3.73, "volume_Å3_per_atom": 21.29, "magnetic_order": "none", "formation_energy_with_spin_orbit_eV_per_atom": -0.295, "band_gap_with_spin_orbit_eV": 0.0, "states_at_fermi_level_with_spin_orbit_per_eV_per_atom": 0.32, "dimensions_of_bonding": 3, "is_polar": false, "nearest_neighbours_Å": {"Mg–Pd": 2.59, "Mg–Sn": 3.01}, "neighbours": {"Mg1": "2 Pd at 2.59 Å (142° apart), 1 Sn at 3.01 Å and 8 Mg at 3.18 to 3.34 Å", "Mg2": "2 Pd at 2.68 Å (106° apart), 8 Mg at 3.00 to 3.43 Å and 1 Sn at 3.04 Å", "Mg3": "2 Pd at 2.69 and 2.72 Å (111° apart), 8 Mg at 3.08 to 3.43 Å and 2 Sn at 3.29 and 3.32 Å", "Pd": "8 Mg at 2.59 to 2.72 Å [square antiprism]", "Sn": "12 Mg at 3.01 to 3.32 Å [cuboctahedron]"}, "lowest_mixture_of_other_formulas": [{"formula": "Mg5Pd2", "space_group": "P6_3/mmc", "share_of_atoms": 0.374, "formation_energy_eV_per_atom": -0.468, "structure_is_from": "the Materials Project"}, {"formula": "Mg26Pd7", "space_group": "Fm-3", "share_of_atoms": 0.353, "formation_energy_eV_per_atom": -0.366, "structure_is_by_analogy": true}, {"formula": "Mg2Sn", "space_group": "Fm-3m", "share_of_atoms": 0.273, "formation_energy_eV_per_atom": -0.26, "structure_is_from": "the Materials Project"}], "energy_above_that_mixture_meV_per_atom": 78}, "notes_on_the_results": {"notes": ["Another structure of this formula, one from Alexandria in space group Imm2, lies 18 meV per atom below the crystal. That structure has a formation energy of −0.315 eV per atom and 20.1 Å³ per atom, and is listed with 11 atoms in its primitive cell. On its own mesh of k-points, that structure's gap is zero in r²SCAN.", "No moments survive from a start with parallel spins."]}, "run_times": {"relaxation_and_ground_state": ["The learned potential PET-MAD, first guess at the structure, which DFT may not use (11 atoms): 15 s on 4 vCPUs (AMD EPYC).", "r²SCAN single point, 2 runs (11 atoms): 17 s (144 k-points, light settings) and 29 s (45 k-points, spin-polarised) on 4 vCPUs (Intel Xeon).", "r²SCAN single point, 2 runs (11 atoms): 8 s (441 k-points) and 22 s (144 k-points, spin-polarised, light settings) on 16 vCPUs.", "r²SCAN relaxation, 2 runs (11 atoms): 29 s (175 k-points, 9 steps) and 43 s (441 k-points, 6 steps) on 16 vCPUs (Intel Xeon).", "r²SCAN single point with band energies (11 atoms, 200 k-points, bands at 305 k-points): 16 s on 16 vCPUs (Intel Xeon).", "r²SCAN single point with density of states (11 atoms, 90 k-points, 720-point k-mesh for the density of states): 8 s on 16 vCPUs (AMD EPYC).", "r²SCAN+SOC single point with density of states (11 atoms, 90 k-points, 720-point k-mesh for the density of states): 46 s on 16 vCPUs (Intel Xeon).", "Together these used 50 vCPU-minutes."]}}